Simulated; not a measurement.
{"reaction": "AsMe2(OtBu) → AsMe2 + OtBu", "what": "Loss of OtBu from (tert-butoxy)dimethylarsine as a radical, in the gas", "ligands": {"Me": "methyl", "OtBu": "tert-butoxo"}, "about": "Each species is calculated as one uncharged molecule in vacuum, in its lowest form found, whatever its form in a real solid, liquid or vapour. Molecules are chosen to fill series, and some have never been made.", "series": ["Loss of OtBu from MMe2(OtBu) as a radical, in the gas", "Loss of X from AsMe2X as a radical, in the gas", "Loss of OtBu from As(OtBu)Z2 as a radical, in the gas"], "method": {"program": "The DFT code, in Gaussian basis sets, with all electrons and scalar relativity (X2C).", "structures": "Shapes, conformers and spins were searched with the learned potential OrbMol-v2. The lowest few of each spin were then relaxed in PBE0-D3(BJ), which also gave the harmonic vibrations. That used x2c-TZVPPall on C and H, and the energies' basis on other atoms.", "energies": "Single points on those structures, each with a search for lower electronic states, in x2c-TZVPPall (quadruple zeta from K on) with added diffuse functions, and with no counterpoise correction. Open shells are unrestricted, and so is a singlet where that lowers it. Each species has the spin that is lowest in ωB97M-V, which is the main method. ωB97M(2) is a double hybrid.", "CCSD(T)": "On restricted Hartree–Fock orbitals, in x2c-TZVPPall, plus MP2's change on going to x2c-QZVPPall with added diffuse functions. Hf to Hg instead have cc-pwCVTZ-PP and cc-pwCVQZ-PP, with core potentials. The valence is correlated, with any shells just under it, and the rest is frozen. It isn't extrapolated to a complete basis.", "thermal_terms": "An ideal gas at 1 bar, of rigid rotors with PBE0-D3(BJ)'s unscaled harmonic vibrations. The entropy of modes under about 100 cm⁻¹ is damped by Grimme's formula. Only one conformer counts, so entropies and free energies of floppy molecules are rough. All the methods share these terms, and the spin–orbit shift.", "charges_and_bond_orders": "Intrinsic charges and spin populations come from the DFT code's own form of intrinsic atomic orbitals, and bond orders are Wiberg–Mayer indices in similar orbitals.", "spin_orbit_coupling": "Only degenerate radicals' first-order lowering is counted, from their PBE0 orbitals, or for a free atom from the DFT code's built-in PBE atom."}, "check_against_measurements": "This reaction counts as unchecked, as the check had too few cases like it. On 36 measured main-group bond enthalpies (nearly all to H, halogens or alkyls, and none of them to Ga or In), ωB97M-V is off by a mean of 10 kJ/mol (3.1%), and passes the marks that were set beforehand.", "check_of_the_search": "Of 139 random reactions that were searched again, with 2.5 times the effort and other random starts, 0 of 263 species and 2 of 32 saddles came out over 4 kJ/mol lower. The largest fall in a barrier was 41 kJ/mol (13%). The reaction enthalpies moved by a mean of 0.1 kJ/mol (0.04%). That leaves out 1 whose repeat hadn't ended.", "products_less_reactants": {"enthalpy_at_298_K_kJ_per_mol": {"ωB97M-V": 301.7, "PBE0-D3(BJ)": 288.9, "r²SCAN-D4": 283.3, "ωB97M(2)": 314.2, "CCSD(T)": 310.2}, "agreement": "The 5 values agree on its sign. They span 31 kJ/mol, or 10% of ωB97M-V's.", "its_parts_kJ_per_mol": {"ωB97M-V electronic energy": 312.4, "spin–orbit shift": -0.8, "PBE0-D3(BJ) zero-point energy": -11.9, "heating to 298 K": 2.0}, "PBE0-D3(BJ)_entropy_at_298_K_J_per_mol_K": 181, "ωB97M-V_Gibbs_energy_at_1_bar_kJ_per_mol": {"298 K": 248, "500 K": 210, "700 K": 172}, "D3(BJ)_dispersion's_part_of_PBE0's_value_kJ_per_mol": 15.5}, "the_broken_bond_in_PBE0-D3(BJ)": {"ligand": "OtBu", "distances_Å": {"As–O": 1.808}, "bond_order": 0.8, "relaxed_force_constant_N_per_m": 319, "ligand's_intrinsic_charge_e": -0.41, "ligand's_Bader_charge_e": -0.61, "electronic_energy_to_part_the_unrelaxed_fragments_kJ_per_mol": 305, "their_relaxation_afterwards_kJ_per_mol": {"the rest": -1, "the ligand": -5}}, "ceilings_on_the_rate": {"method": "A rough ceiling, as no path was searched: the equilibrium constant, times the rate at which the two products would rejoin if every collision of hard spheres 5 Å across did so, and at most kT/h. A barrier to rejoining, a change of spin or the need to line up makes the real rate lower, perhaps by powers of ten. It's the forward rate alone, in the high-pressure limit, so a small molecule at a reactor's pressure can be far slower, and a surface far faster. The rates aren't checked against measurements, and an error of 10 kJ/mol changes one 8-fold at 300 °C. The methods share their entropies, whose error can be tenfold too, and isn't in the spread.", "200 °C": {"log10_of_the_rate_per_s": {"ωB97M-V": -13.9, "PBE0-D3(BJ)": -12.5, "r²SCAN-D4": -11.9, "ωB97M(2)": -15.3, "CCSD(T)": -14.9}, "spread_across_methods_in_powers_of_ten": 3.4, "in_ωB97M-V": {"set_by": "the products' parting", "ΔH_kJ_per_mol": 300, "log10_of_the_prefactor_of_exp(−ΔH/RT)_per_s": 19.2}}, "300 °C": {"log10_of_the_rate_per_s": {"ωB97M-V": -8.1, "PBE0-D3(BJ)": -7.0, "r²SCAN-D4": -6.5, "ωB97M(2)": -9.3, "CCSD(T)": -8.9}, "spread_across_methods_in_powers_of_ten": 2.8, "in_ωB97M-V": {"set_by": "the products' parting", "ΔH_kJ_per_mol": 299, "log10_of_the_prefactor_of_exp(−ΔH/RT)_per_s": 19.1}}, "400 °C": {"log10_of_the_rate_per_s": {"ωB97M-V": -4.1, "PBE0-D3(BJ)": -3.1, "r²SCAN-D4": -2.6, "ωB97M(2)": -5.0, "CCSD(T)": -4.7}, "spread_across_methods_in_powers_of_ten": 2.4, "in_ωB97M-V": {"set_by": "the products' parting", "ΔH_kJ_per_mol": 298, "log10_of_the_prefactor_of_exp(−ΔH/RT)_per_s": 19.1}}}, "species": [{"species": "AsMe2(OtBu)", "name": "(tert-butoxy)dimethylarsine", "formula": "C6H15AsO", "spin": "singlet", "starts_relaxed": {"by the learned potential": 32, "by DFT, until clearly higher": 1}, "in_PBE0-D3(BJ)": {"bonds_to_the_centre": [{"ligand": "Me", "count": 2, "distances_Å": {"As–C": 1.949}, "bond_order": 0.97, "relaxed_force_constant_N_per_m": 253, "ligand's_intrinsic_charge_e": -0.18}, {"ligand": "OtBu", "count": 1, "distances_Å": {"As–O": 1.808}, "bond_order": 0.8, "relaxed_force_constant_N_per_m": 319, "ligand's_intrinsic_charge_e": -0.41}], "angles_degrees": {"C–As–C": [96], "C–As–O": [94, 96]}, "centre's_charge_e": {"intrinsic": 0.78, "Bader": 1.19}, "dipole_moment_D": 0.47, "highest_filled_level_eV": -6.58, "orbital_gap_eV": 6.42, "zero_point_energy_kJ_per_mol": 523.7, "entropy_at_298_K_J_per_mol_K": 450, "strongest_harmonic_infrared_bands_[cm⁻¹,km/mol]": [[976, 114], [1224, 136], [1387, 52], [3120, 49], [3135, 63]], "atoms_Å": "As 0.000 0.000 0.000; C -1.526 -0.262 1.184; H -2.145 -1.075 0.801; H -2.108 0.658 1.232; H -1.169 -0.523 2.179; C -1.023 0.637 -1.541; H -1.676 1.454 -1.235; H -0.337 0.983 -2.313; H -1.620 -0.185 -1.941; C 2.402 2.050 -0.625; C 1.757 2.054 0.754; C 2.533 1.161 1.713; C 1.685 3.472 1.297; O 0.395 1.632 0.670; H 3.423 2.436 -0.578; H 2.449 1.036 -1.030; H 1.828 2.675 -1.312; H 2.575 0.135 1.341; H 2.051 1.155 2.692; H 3.558 1.518 1.834; H 2.686 3.895 1.407; H 1.109 4.105 0.621; H 1.195 3.476 2.272"}}, {"species": "AsMe2", "name": "dimethylarsenic", "formula": "C2H6As", "spin": "doublet", "⟨S²⟩_in_ωB97M-V": 0.753, "starts_relaxed": {"by the learned potential": 16, "by DFT, until clearly higher": 1}, "in_PBE0-D3(BJ)": {"bonds_to_the_centre": [{"ligand": "Me", "count": 2, "distances_Å": {"As–C": 1.963}, "bond_order": 1.01, "relaxed_force_constant_N_per_m": 243, "ligand's_intrinsic_charge_e": -0.17}], "angles_degrees": {"C–As–C": [96]}, "centre's_charge_e": {"intrinsic": 0.34, "Bader": 0.58}, "centre's_intrinsic_spin_population": 0.99, "dipole_moment_D": 1.13, "highest_filled_level_eV": -5.79, "orbital_gap_eV": 3.56, "zero_point_energy_kJ_per_mol": 190.6, "entropy_at_298_K_J_per_mol_K": 309, "strongest_harmonic_infrared_bands_[cm⁻¹,km/mol]": [[589, 31], [912, 22], [1459, 19], [3046, 22], [3156, 14]], "atoms_Å": "As 0.000 0.000 0.000; C 1.621 -0.310 -1.063; H 2.457 0.257 -0.650; H 1.878 -1.371 -1.050; H 1.450 0.003 -2.092; C 0.733 -0.680 1.690; H -0.020 -0.608 2.472; H 1.035 -1.723 1.577; H 1.607 -0.094 1.979"}}, {"species": "OtBu", "name": "tert-butoxyl radical", "formula": "C4H9O", "smiles": "CC(C)(C)[O]", "spin": "doublet", "⟨S²⟩_in_ωB97M-V": 0.754}], "run_times": ["search over shapes, conformers and spins, with the learned potential OrbMol-v2, 3 runs (9 to 23 atoms): 17 to 179 s each on 4 vCPUs (AMD EPYC, Intel Xeon).", "PBE0-D3(BJ) relaxations and vibrations, in the DFT code (23 atoms): 258 s on 8 vCPUs (AMD EPYC).", "single points in four functionals, with PBE0's charges and bond orders, in the DFT code (23 atoms): 162 s on 8 vCPUs (AMD EPYC).", "PBE0-D3(BJ) relaxations and vibrations, in the DFT code, 2 runs (9 to 14 atoms): 40 to 50 s each on 4 vCPUs (AMD EPYC).", "single points in four functionals, with PBE0's charges and bond orders, in the DFT code, 2 runs (9 to 14 atoms): 40 to 85 s each on 4 vCPUs (AMD EPYC).", "CCSD(T) in a triple-zeta basis, and MP2 in a quadruple-zeta one, in the DFT code (23 atoms): 546 s on 32 vCPUs (AMD EPYC).", "CCSD(T) in a triple-zeta basis, and MP2 in a quadruple-zeta one, in the DFT code (9 atoms): 69 s on 8 vCPUs (AMD EPYC).", "CCSD(T) in a triple-zeta basis, and MP2 in a quadruple-zeta one, in the DFT code (14 atoms): 158 s on 16 vCPUs (AMD EPYC).", "PBE0-D3(BJ) single points of the two unrelaxed fragments, in the DFT code (14 atoms): 8 s on 8 vCPUs (AMD EPYC)."]}